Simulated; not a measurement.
{"formula": "InMoSbO6", "space_group": "P4_2nm", "property": "magnetic ordering temperature, exchange couplings and magnons", "method": {"name": "r²SCAN fit to collinear orders' energies, with a classical Monte Carlo", "program": "The DFT code and UppASD 6.0.2", "known_error": "On insulators in our tests, it came within a quarter of the measured ordering temperature for 8 of 17, and was mostly too high."}, "notes": ["These values belong to the calculated collinear order, which may well not be the real one, and another order would have others.", "The couplings are from the energies of collinear orders, with the relaxed crystal held. 12 runs were made, in cells of up to 36 atoms. The k-meshes have 50 to 100 points. The order's distortion, which is averaged out of the structure, is left out of these runs too. It lowers the calculated order, so the model can understate that order's stability and its ordering temperature.", "The Curie–Weiss temperature is much rougher than an ordering temperature, and can have the wrong sign where couplings compete.", "A coupling's neighbours are the number of such pairs that an atom of its first site has, on average.", "With the same couplings, quantum spins S would have mean-field and Curie–Weiss temperatures (S + 1)/S times as large as these classical ones.", "The values leave out spin–orbit coupling.", "The remaining notes are on the crystal's structure and ground state.", "r²SCAN can choose the wrong magnetic order, or give one to a crystal that really has none."], "caution": "Some of these results are doubtful; see the notes after them.", "values": {"neel_temperature_K": null, "mean_field_temperature_K": null, "curie_weiss_temperature_K": -71, "model_keeps_the_order": null, "magnon_bandwidth_meV": null, "mean_spins_with_what_they_induce_μB": {"Mo": 2.0}, "chief_couplings": [{"pair": "Mo–Mo", "distance_Å": 4.74, "neighbours": 4, "spins": "half opposed", "J_meV": -1.25}, {"pair": "Mo–Mo", "distance_Å": 5.86, "neighbours": 4, "spins": "half opposed", "J_meV": -0.87}, {"pair": "Mo–Mo", "distance_Å": 5.86, "neighbours": 4, "spins": "half opposed", "J_meV": -0.86}, {"pair": "Mo–Mo", "distance_Å": 6.7, "neighbours": 2, "spins": "opposed", "J_meV": -3.27}]}, "structure": {"cell": {"a": 4.741, "c": 9.609}, "sites": [["In", "2a", 0, 0, 0], ["Mo", "2a", 0, 0, 0.3323], ["Sb", "2a", 0, 0, 0.6665], ["O", "4c", 0.1843, 0.1843, 0.5017], ["O", "4c", 0.2004, 0.2004, 0.8227], ["O", "4c", 0.2033, 0.2033, 0.1733]], "relaxed_in": "r²SCAN", "starting_structure": "a calculated one from the Alexandria database"}, "ground_state": {"method": "r²SCAN", "program": "dft", "energy_above_hull_meV_per_atom": 65, "magnetic_order": "antiferromagnetic"}, "notes_on_the_results": {"notes": ["They are fitted to E = −Σ J e·e over pairs of unit vectors, so a positive J favours parallel spins. There are 4 couplings, out to 6.7 Å, which take in those of longer bonds. The fit has no separate term for one bond within that reach, at 6.70 Å, so its coupling is either missing or taken in by others. The fit misses the energies by 0.30 meV per spin, where those energies span 13 meV per spin. So large a misfit could hide weak couplings that matter, so the results are rough.", "All of one atom's couplings add up to: Mo +6.53 meV. In such a sum each counts as positive where it favours this order. In the model, parallel spins lie 12 meV per spin above this order, with the structure held.", "Cooled in UppASD, the model ends in a spiral or canted state, 0.48 meV per spin below this order. That gain is 12.9% of the cooled state's energy. In that state the Mo–Mo pairs at 5.86 Å that are parallel in this order have a mean cosine of −0.15, and the Mo–Mo pairs at 5.86 Å that are opposed in this order have a mean cosine of −0.15. The gain is under twice what the fit misses its own energies by, so it doesn't show which state is really lower.", "In a classical Monte Carlo (UppASD) the cooled state orders at 8.8 K, against 29 K in mean field. Since that state isn't the collinear order that was calculated, neither of its temperatures is given as a value.", "The remaining notes are on the crystal's structure and ground state.", "In its magnetic order, a distortion strains the crystal by up to 0.6% and shifts atoms by up to 0.03 Å, which is averaged out in the structure that is given.", "Without a U, the gap in r²SCAN of a compound with moments on an open d shell can be several times too narrow."]}, "run_times": {"this_property": ["r²SCAN single point, 10 runs (36 atoms, spin-polarised): from 19 s (75 k-points) to 42 s (54 k-points) on 16 vCPUs (AMD EPYC), summing to 4.3 min.", "r²SCAN single point, 2 runs (18 atoms, 100 k-points, spin-polarised): 28 to 45 s each on 4 vCPUs (AMD EPYC).", "UppASD, classical Heisenberg Monte Carlo temperature scan with the model's ground state (4 spins and 28 couplings per cell, supercells of some thousands of spins): 34 s on 16 vCPUs (AMD EPYC).", "Together these used 82 vCPU-minutes."]}}